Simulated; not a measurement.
{"conductor": "Rh (fcc)", "grain_boundary": "asymmetric 21.8° boundary (1 -5 3)/(1 -17 5) (Σ21)", "series": ["Asymmetric high-angle grain boundaries in Rh (fcc)", "The asymmetric 21.8° boundary (1 -5 3)/(1 -17 5) (Σ21) in cubic conductors"], "method_of_the_energies": "Plane-wave PAW DFT in our DFT code, at 0 K, without vibrations or spin–orbit coupling. The periodic cell has 138 atoms, and two boundaries about 15 Å apart, which an inversion makes alike. r²SCAN relaxed its atoms (to 0.015 eV/Å, on a coarser mesh, and without the program's test for saddles) and its third vector. The energies are single points on a mesh of 30 k-points in the whole zone, in a single layer along the normal, with a Gaussian smearing of 0.15 eV extrapolated to none, and with the search for lower electronic states on. Those in PBEsol and RPBE are on r²SCAN's structures, scaled evenly to each method's own bulk volume. The plane waves fade out smoothly around 450 eV in r²SCAN, 450 eV in PBEsol and 450 eV in RPBE. The boundary's energy is the excess over the perfect crystal, on the same k-points in the plane, so that much of their error cancels.", "method_of_the_resistance": "Landauer transmission at zero bias between two semi-infinite perfect crystals, from plane-wave PAW DFT in our DFT code, in r²SCAN, PBEsol and LAK (the meta-GGA of Lebeda, Aschebrock and Kümmel), all on one structure. The junction's potential comes from a slab of 210 atoms, with about 15 Å or more of each crystal, k-points that span 38 Å or more, a Gaussian smearing of 0.1 eV and no search for lower electronic states. Each crystal's potential comes from a bulk run of its own. The plane waves fade out smoothly around 450 eV in r²SCAN, 360 eV in PBEsol and 570 eV in LAK. The conductance per area, G, is averaged over the electrons' energies at 300 K, with the atoms at rest, and is summed over 72 inequivalent k-points in r²SCAN, on a fixed mesh of 14×10. With G₁ and G₂ the perfect crystals' ballistic conductances, the specific resistance is 1/G − (1/G₁ + 1/G₂)/2, a formula that takes the arriving electrons' directions to be randomised. 1 fΩ m² is 10⁻¹⁵ Ω m². The junction is one boundary of the periodic cell, cut midway to the next on each side, and not relaxed again. The program's second, refined self-consistent run was left out.", "structure_found_by": "Learned potentials only proposed the structures. 2 independent searches, and one more from their best, made 3,284 trials on the learned NEP89 and PET-MAD-XS, many with annealing, that varied the grains' slide and the boundary's number of atoms. The learned PET-MAD ranked the best. r²SCAN relaxed 5 candidates, and this is the lowest that ended soundly, as the relaxation's mesh ranked them. No larger repeat was tried, and the search kept the boundary to a layer about 10 Å thick.", "tests": "These tests began from our usual meshes, which have a single layer of k-points along the normal. We tested one randomly drawn high-angle boundary in each of nine conductors, in r²SCAN. Grains about 1.7 times as thick changed the energy by at most 3%. Outside MoSi2, they changed the resistance by 4% in Cu and by under 2% in the rest. In six, 18 Å of each crystal in place of 11, and a finer sum over k-points, each changed the resistance by under 1%. MoSi2's changed by 7% with a longer slab and by 2% with a finer sum. Searches twice as long, from other seeds, changed the energy by at most 1.9% for eight boundaries in elemental metals and eight in compounds, but two of their resistances by 5 and 9%. For one boundary each in CoAl, RhAl, IrAl, NiSi and NiSi2, 22 Å of each crystal in place of 15 changed the resistance by at most 0.4%, though a crystal's potential had strayed by up to 0.5 eV. On 15 ordered grain boundaries in 11 conductors, 25 Å of each crystal in the slab changed the resistance by at most 0.5%. As a second code, SIESTA with TBtrans repeated 21 of our smaller general boundaries and faults in PBEsol, on the same structures and by the same formula. Of those, 9 had guests, and all were drawn at random. Our DFT code's whole resistance differed from SIESTA's by a median 0.9%, and by at most 19%.", "lab_check": "This method missed its lab check. As a share of what measured polycrystals show for each boundary crossed, which is itself uncertain by up to twofold, the median resistance of three to five clean general boundaries was about 110% in Al, 30% in Cu and 30% in Ni. Against less certain measurements it was about 110% in Ag, 50% in Au and 90% in Mo. In Zn the search gave too few boundaries to compare. Earlier studies by this method missed too, as real boundaries in bulk metals resisted more than the calculated ones. These energies haven't been compared with measurements.", "geometry": {"chosen": "At random, from the boundaries with unlike planes on the two sides that fit a small periodic cell, are turned by over 15° and lie over 10° from a symmetric one, leaving out those near Σ3 to Σ11. It stands for a general boundary, but isn't a draw from a real film's.", "lower grain": {"plane": "(1 -5 3)", "along_x": "[-1 -2 -3]"}, "upper grain": {"plane": "(1 -17 5)", "along_x": "[-2 -1 -3]"}, "disorientation_deg": 21.8, "that_smallest_equivalent_rotation's_axis_from_the_boundary's_normal_deg": 47, "sigma": 21, "largest_strain_of_either_grain_in_the_plane_percent": 0.0, "r²SCAN_lattice_constants_A": [3.801, 3.801, 3.801]}, "energy_J_m2": {"r²SCAN": 1.39, "PBEsol": 1.53, "RPBE": 1.25}, "resistance": {"r²SCAN": {"specific_resistance_fOhm_m2": 0.338, "conductance_per_fOhm_m2": 1.31, "perfect_crystal's_ballistic_conductance_per_fOhm_m2": {"lower grain": 2.34, "upper grain": 2.36}, "percent_of_channels_reflected": {"lower grain": 44.0, "upper grain": 44.6}, "percent_that_must_reflect_for_want_of_a_channel_at_the_same_wavevector_of_this_cell": {"lower grain": 3.0, "upper grain": 4.0}, "change_in_the_resistance_on_every_other_k_point_percent": -0.7}, "PBEsol": {"specific_resistance_fOhm_m2": 0.349, "conductance_per_fOhm_m2": 1.287, "perfect_crystal's_ballistic_conductance_per_fOhm_m2": {"lower grain": 2.32, "upper grain": 2.35}, "percent_of_channels_reflected": {"lower grain": 44.6, "upper grain": 45.2}, "percent_that_must_reflect_for_want_of_a_channel_at_the_same_wavevector_of_this_cell": {"lower grain": 3.0, "upper grain": 4.0}, "change_in_the_resistance_on_every_other_k_point_percent": -0.7}, "LAK": {"specific_resistance_fOhm_m2": 0.327, "conductance_per_fOhm_m2": 1.334, "perfect_crystal's_ballistic_conductance_per_fOhm_m2": {"lower grain": 2.36, "upper grain": 2.38}, "percent_of_channels_reflected": {"lower grain": 43.4, "upper grain": 43.9}, "percent_that_must_reflect_for_want_of_a_channel_at_the_same_wavevector_of_this_cell": {"lower grain": 3.0, "upper grain": 4.0}, "change_in_the_resistance_on_every_other_k_point_percent": -0.8}}, "its_range_across_methods_as_percent_of_their_mean": 6.5, "resistivity_that_one_such_boundary_across_a_line_every_10_nm_would_add_uOhm_cm": {"r²SCAN": 3.38, "PBEsol": 3.49, "LAK": 3.27}, "resistance_over_that_of_a_wall_that_scatters_every_electron_at_random": {"r²SCAN": 0.8, "PBEsol": 0.82, "LAK": 0.77}, "copper_by_the_same_methods": {"of": "the same boundary", "specific_resistance_fOhm_m2": {"r²SCAN": 0.137, "PBEsol": 0.137, "LAK": 0.141}, "this_one's_over_that": {"r²SCAN": 2.5, "PBEsol": 2.5, "LAK": 2.3}}, "another_form_of_this_boundary": {"about": "In r²SCAN, the next form, as the relaxation's mesh ranked them.", "energy_J_m2": 1.41, "specific_resistance_fOhm_m2": 0.35}, "the_boundary": {"about": "In r²SCAN, against the perfect crystal with as many atoms. An atom is disturbed if its dozen or so nearest neighbours lie, as a root mean square, over 0.27 Å from their places on either side.", "repeat's_area_A2": 64.1, "excess_volume_A3_per_A2": 0.23, "disturbed_atoms_per_nm2": 29.6, "thickness_of_their_layer_A": 4.4, "change_in_pairs_within_3.24_A_per_nm2": {"Rh–Rh": -15.6}, "shortest_distances_A": {"Rh–Rh": {"here": 2.41, "in_the_bulk": 2.69}}, "roomiest_hole's_distance_to_its_atoms_A": {"here": 2.18, "in_the_bulk": 1.9}}, "structure": {"repeat_in_the_plane_A": [[7.1103, 0.0, 0.0], [3.5552, 9.014, 0.0]], "lower_crystal": {"fills_the_heights_below_A": -0.321, "vectors_A": [[-3.5551, 3.0047, 0.0], [-3.5552, -3.0047, 0.0], [2.5394, 0.6009, 0.6424]], "atoms_A": [["Rh", 1.778, 4.507, 0.0]]}, "atoms_between_A": [["Rh", 5.331, 7.501, -0.032], ["Rh", 1.778, 4.507, 0.0], ["Rh", 5.335, 1.513, 0.032], ["Rh", 4.316, 5.101, 0.623], ["Rh", 7.883, 2.128, 0.629], ["Rh", 7.874, 8.119, 0.671], ["Rh", 3.3, 2.695, 1.256], ["Rh", 10.413, 8.706, 1.266], ["Rh", 6.861, 5.728, 1.305], ["Rh", 2.287, 0.279, 1.889], ["Rh", 5.847, 3.326, 1.947], ["Rh", 9.384, 6.297, 1.952], ["Rh", 4.831, 6.89, 2.533], ["Rh", 8.374, 3.925, 2.583], ["Rh", 4.834, 0.913, 2.604], ["Rh", 7.361, 1.503, 3.15], ["Rh", 3.804, 4.502, 3.169], ["Rh", 7.382, 7.523, 3.283], ["Rh", 2.781, 2.085, 3.793], ["Rh", 9.894, 8.057, 3.828], ["Rh", 6.37, 5.15, 3.892], ["Rh", 5.34, 8.664, 4.454], ["Rh", 5.318, 2.797, 4.562], ["Rh", 8.862, 5.77, 4.627], ["Rh", 4.338, 6.258, 5.073], ["Rh", 7.839, 3.325, 5.116], ["Rh", 4.29, 0.421, 5.177], ["Rh", 6.85, 0.796, 5.56], ["Rh", 3.198, 3.874, 5.643], ["Rh", 6.943, 7.193, 6.053], ["Rh", 2.093, 1.493, 6.28], ["Rh", 6.312, 4.742, 6.604], ["Rh", 4.488, 7.99, 6.922], ["Rh", 5.77, 2.229, 7.174], ["Rh", 8.976, 8.538, 7.447], ["Rh", 3.918, 5.422, 7.465], ["Rh", 8.479, 5.932, 7.794], ["Rh", 3.437, 2.822, 7.927], ["Rh", 2.952, 0.113, 8.199], ["Rh", 7.965, 3.331, 8.213], ["Rh", 5.998, 6.558, 8.558], ["Rh", 0.341, 0.767, 8.746], ["Rh", 5.471, 4.0, 9.055], ["Rh", 3.372, 7.188, 9.226], ["Rh", 4.931, 1.342, 9.468], ["Rh", 2.85, 4.59, 9.696], ["Rh", 7.998, 7.746, 9.85], ["Rh", 2.347, 1.96, 10.089], ["Rh", 7.489, 5.165, 10.282], ["Rh", 5.435, 8.374, 10.491], ["Rh", 6.97, 2.567, 10.704], ["Rh", 4.93, 5.791, 10.94], ["Rh", 10.014, 8.976, 11.148], ["Rh", 4.424, 3.159, 11.362], ["Rh", 9.501, 6.371, 11.596], ["Rh", 3.91, 0.549, 11.788], ["Rh", 1.88, 3.76, 12.024], ["Rh", 6.966, 6.968, 12.215], ["Rh", 1.377, 1.157, 12.442], ["Rh", 6.46, 4.372, 12.638], ["Rh", 4.429, 7.576, 12.86], ["Rh", 5.952, 1.773, 13.069], ["Rh", 3.923, 4.963, 13.288], ["Rh", 9.0, 8.188, 13.5], ["Rh", 3.409, 2.357, 13.719], ["Rh", 8.49, 5.573, 13.937], ["Rh", 6.457, 8.765, 14.153], ["Rh", 7.979, 2.962, 14.367], ["Rh", 5.948, 6.164, 14.575], ["Rh", 0.362, 0.358, 14.794], ["Rh", 5.441, 3.566, 15.004]], "upper_crystal": {"fills_the_heights_above_A": 15.111, "vectors_A": [[-7.1103, 0.0, 0.0], [3.5551, -9.014, 0.0], [-2.0315, 3.205, 0.2141]], "atoms_A": [["Rh", 5.441, 3.566, 15.004]]}}, "run_times": ["r²SCAN relaxation of the bulk, in our DFT code (1 atoms): 8 s on 16 vCPUs (AMD EPYC).", "search for the boundary's low forms, on the learned potentials NEP89, PET-MAD-XS and PET-MAD, 3 runs: 1,842 to 1,923 s each on 32 vCPUs (AMD EPYC).", "r²SCAN relaxation of a form of the boundary, in our DFT code, 5 runs (136 to 140 atoms): 171 to 499 s each on 16 vCPUs (AMD EPYC, Intel Xeon, Intel Xeon Platinum 8488C).", "r²SCAN single points of the grains' perfect crystals, in our DFT code (1 atoms): 10 s on 16 vCPUs (Intel Xeon 6975P-C).", "r²SCAN single point of the bicrystal, in our DFT code, 2 runs (136 to 138 atoms): 79 to 90 s each on one H100.", "r²SCAN single points of the grains' perfect crystals, in our DFT code (1 atoms): 12 s on one H100.", "PBEsol relaxation of the bulk, in our DFT code (1 atoms): 6 s on 16 vCPUs (AMD EPYC).", "PBEsol single point of the bicrystal, in our DFT code (138 atoms): 40 s on one H100.", "PBEsol single points of the grains' perfect crystals, in our DFT code (1 atoms): 22 s on one H100.", "RPBE relaxation of the bulk, in our DFT code (1 atoms): 6 s on 16 vCPUs (AMD EPYC).", "RPBE single point of the bicrystal, in our DFT code (138 atoms): 41 s on one H100.", "RPBE single points of the grains' perfect crystals, in our DFT code (1 atoms): 14 s on one H100.", "r²SCAN transmission in our DFT code, 2 runs (207 to 210 atoms): 151 to 181 s each on one H100.", "PBEsol transmission in our DFT code (210 atoms): 136 s on one H100.", "LAK transmission in our DFT code (210 atoms): 211 s on one H100."]}